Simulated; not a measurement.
{"formula": "LiNiPO4", "space_group": "Pnma", "property": "the optical frequencies, with the atoms that move in each", "method": {"name": "lattice dynamics at Γ, starting from the crystal as relaxed in RPBE", "program": "our DFT code", "run_in": "RPBE", "as_run": ["Our DFT code calculated the vibrations at Γ by perturbation theory in RPBE, for the relaxed crystal, in its magnetic order."], "in_general": "The harmonic frequencies at the zone centre of the primitive cell are calculated in the ground state's own method and magnetic order, for a metal or an insulator. They leave out the longitudinal shift, anharmonicity and the rest of the zone, so they can't show that a crystal is stable. Against 15 or more crystals' measurements, r²SCAN's and HSE06's highest frequency was typically 2 or 3% off, more if soft. Our DFT code gives the force constants, or VASP the forces on displaced atoms, from which our own scripts take them. The scripts impose the crystal's symmetry and the acoustic sum rule, and find the modes."}, "notes": ["Our DFT code calculated the vibrations at Γ by perturbation theory in RPBE, for the relaxed crystal, in its magnetic order."], "structure": {"cell": {"a": 10.255, "b": 6.02, "c": 4.78}, "sites": [["Li", "4a", 0, 0, 0], ["Ni", "4c", 0.2245, 0.25, 0.4876], ["P", "4c", 0.4048, 0.25, 0.9192], ["O", "4c", 0.0469, 0.25, 0.7002], ["O", "4c", 0.4004, 0.25, 0.242], ["O", "8d", 0.1665, 0.5442, 0.2785]], "relaxed_in": "RPBE", "starting_structure": "a measured one from the Crystallography Open Database"}, "values": {"lowest_optical_vibration_at_Γ_in_cm⁻¹": 98, "highest_vibration_at_Γ_without_the_longitudinal_shift_in_cm⁻¹": 1055}, "notes_on_the_results": {"notes": ["Optical vibrations at Γ in cm⁻¹, each with the element that has the largest share of its kinetic energy: 98 (54% Ni), 107 (65% Ni), 116 (39% O), 138 (49% O), 151 (73% Ni), 155 (70% Ni), 158 (57% O), 160 (45% Ni), 162 (45% O), 170 (74% Li), 170 (84% Ni), 171 (58% Ni), 173 (83% Ni), 175 (83% O), 175 (91% Li), 179 (63% Li), 192 (36% O), 198 (54% Li), 201 (68% Li), 207 (45% O), 216 (94% O), 221 (48% Li), 222 (50% O), 223 (55% O), 225 (91% O), 225 (39% Li), 226 (66% O), 244 (48% O), 248 (62% O), 264 (36% Ni), 271 (59% Li), 271 (89% O), 274 (50% Ni), 276 (55% Li), 280 (80% O), 281 (96% O), 284 (99% O), 300 (87% O), 309 (94% O), 323 (53% Li), 325 (56% O), 377 (99% O), 384 (78% Li), 385 (80% Li), 390 (100% O), 413 (90% O), 415 (86% O), 418 (97% O), 429 (98% O), 439 (84% Li), 446 (50% O), 458 (62% O), 470 (99% O), 501 (70% O), 501 (69% O), 523 (68% O), 527 (79% O), 529 (79% O), 539 (83% O), 540 (82% O), 543 (79% O), 581 (77% O), 582 (67% O), 592 (78% O), 592 (69% O), 860 (97% O), 862 (98% O), 865 (98% O), 865 (97% O), 870 (58% O), 876 (57% O), 885 (57% O), 891 (56% O), 934 (58% O), 940 (58% O), 946 (60% O), 998 (56% O), 1000 (57% O), 1015 (57% O), 1022 (54% O), 1055 (55% O). In a polar crystal these are the transverse frequencies.", "Each element's frequency in cm⁻¹, if one of its atoms moved in every primitive cell, all in step, with the other atoms held, as a root mean square over sites and directions: Li 316, Ni 193, P 685 and O 547. The root mean square of all the frequencies at Γ, with the three acoustic ones as zero, is 507 cm⁻¹."]}, "run_times": {"this_calculation": ["Our DFT code, RPBE DFPT Γ-point phonons with their ground state (28 atoms, 48 k-points, spin-polarised): 18 min on 16 vCPUs (AMD EPYC)."]}}